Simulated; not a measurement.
{"formula": "LaAcRh4", "space_group": "F-43m", "property": "relaxed structure and formation energy", "method": {"name": "r²SCAN", "program": "dft", "known_error": "On alloys and other crystals with few anions or none in our tests, it missed measured formation enthalpies by 0.05 eV per atom and volumes by 1.5% on average."}, "notes": ["A learned potential took the relaxation's first steps, and DFT finished it. No distortion of lower symmetry was looked for, except any that an order of spins or orbitals brings, so the crystal may be unstable against one.", "The values with spin–orbit coupling rest on a further run, with no atom moved. All the others leave it out.", "The hull is built from a list of measured and predicted phases of these elements, in the same method. Most of those were relaxed by a learned potential and then loosely by DFT, which in a few left the potential's cell as it was.", "In our tests the cohesive energies of 22 transition metals missed by 0.4 eV per atom on average, and a compound carries its elements' errors in proportion.", "The states at the Fermi level are averaged over about 0.1 eV.", "The formation energy is relative to double hcp La, fcc Ac and fcc Rh.", "Our list of phases has no other structure of this formula, so none was compared.", "Actinium has no stable isotope, so this crystal is radioactive."], "structure": {"cell": {"a": 7.726}, "sites": [["La", "4a", 0, 0, 0], ["Ac", "4c", 0.25, 0.25, 0.25], ["Rh", "16e", 0.6254, 0.6254, 0.6254]], "relaxed_in": "r²SCAN", "before_relaxation": {"source": "a calculated one from the Open Quantum Materials Database", "space_group": "F-43m", "cell": {"a": 7.757}, "sites": [["La", "4a", 0, 0, 0], ["Ac", "4c", 0.25, 0.25, 0.25], ["Rh", "16e", 0.6253, 0.6253, 0.6253]]}}, "values": {"formation_energy_eV_per_atom": -0.664, "energy_above_hull_meV_per_atom": 0, "cohesive_energy_eV_per_atom": 5.53, "band_gap_eV": 0.0, "states_at_fermi_level_per_eV_per_atom": 0.41, "unenhanced_sommerfeld_coefficient_mJ_per_K2_per_mol_of_atoms": 0.98, "density_g_per_cm3": 11.2, "volume_Å3_per_atom": 19.21, "magnetic_order": "none", "formation_energy_with_spin_orbit_eV_per_atom": -0.668, "band_gap_with_spin_orbit_eV": 0.0, "states_at_fermi_level_with_spin_orbit_per_eV_per_atom": 0.43, "dimensions_of_bonding": 3, "is_polar": false, "nearest_neighbours_Å": {"Rh–Rh": 2.72, "Ac–Rh": 3.2, "La–Rh": 3.2}, "neighbours": {"La": "12 Rh at 3.20 Å and 4 Ac at 3.35 Å", "Ac": "12 Rh at 3.20 Å and 4 La at 3.35 Å", "Rh": "6 Rh (3 at 2.72 and 3 at 2.74 Å), 3 La at 3.20 Å and 3 Ac at 3.20 Å [icosahedron]"}, "lowest_mixture_of_other_formulas": [{"formula": "LaAc3Rh8", "space_group": "R3m", "share_of_atoms": 0.5, "formation_energy_eV_per_atom": -0.63, "structure_is_from": "Alexandria"}, {"formula": "La3AcRh8", "space_group": "R3m", "share_of_atoms": 0.5, "formation_energy_eV_per_atom": -0.697, "structure_is_from": "Alexandria"}], "energy_above_that_mixture_meV_per_atom": 0}, "notes_on_the_results": {"notes": ["The relaxed crystal is itself among the listed phases, one built by analogy with a form of LaCeRh₄.", "No lower state came from starting with parallel spins."]}, "run_times": {"relaxation_and_ground_state": ["The learned potential PET-MAD, first guess at the structure, which DFT may not use (6 atoms): 11 s on 4 vCPUs (Intel Xeon).", "r²SCAN single point, 5 runs (6 atoms): from 12 s (7×7×7 k-mesh, light settings) to 47 s (7×7×7 k-mesh, spin-polarised, light settings) on 4 vCPUs (Intel Xeon), summing to 2.1 min.", "r²SCAN relaxation (6 atoms, 7×7×7 k-mesh, 4 steps): 45 s on 4 vCPUs (Intel Xeon).", "r²SCAN single point with band energies (6 atoms, 7×7×7 k-mesh, bands at 72 k-points): 28 s on 4 vCPUs (Intel Xeon).", "r²SCAN single point with density of states (6 atoms, 6×6×6 k-mesh, 12×12×12 k-mesh for the density of states): 15 s on 4 vCPUs (Intel Xeon).", "r²SCAN+SOC single point with density of states (6 atoms, 6×6×6 k-mesh, 12×12×12 k-mesh for the density of states): 36 s on 16 vCPUs (Intel Xeon).", "Together these used 25 vCPU-minutes."]}}